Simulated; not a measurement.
{"fragment": "CH2NH2", "formula": "CH4N", "face": "Mo₃Si(110)", "about": "Part of a network of reactions for the thermal atomic layer deposition of Mo3Si on itself. The slab was cut from the crystal at rev-vdW-DF2's lattice (a = 4.891 Å), and is 6.7 Å thick, with its lowest 44% of atoms held and Si outermost. In rev-vdW-DF2 it had the lowest surface energy of 15 endings of 5 low-index faces that aren't polar, each in its smallest cell, at chemical potentials midway between those of the film's equilibria with its two neighbouring solids. In rev-vdW-DF2's tests of this slab with Cl, CO and an adatom, a finer k-mesh than the energies' moved an energy of adsorption by up to 0.008 eV (0.5%), a wider cell (where the site was the same) by 0.005 eV (0.3%), and more held layers by 0.05 eV (3.1%), where the percentages are of those energies' mean size.", "method": "Plane-wave PAW DFT. rev-vdW-DF2 made the structures and vibrations, from starts that learned potentials proposed, and r²SCAN+rVV10, optB88-vdW and RPBE are single points on those structures. optB88-vdW is close kin to rev-vdW-DF2, so their agreement shows little, and RPBE has no dispersion, so it binds large fragments too weakly. A star marks what is adsorbed. Each fragment is alone in its cell on a clean face, where a film that grows is crowded and rough. Energies are electronic, with no zero-point energy unless they say so. The slab is Mo48Si24, with its lowest 32 atoms held, in a cell of 1.35 nm² by 22.5 Å, with a dipole correction. Its k-mesh is 2×2 shifted for structures and 3×3 shifted for energies, which are extrapolated from a Gaussian smearing of 0.2 eV. Each energy had a search for lower electronic states. rev-vdW-DF2's also tested for a magnet, and the other methods have spin only where it found one. Free molecules and solids were relaxed in rev-vdW-DF2 too, in cells and meshes of their own, and each method has one cutoff for them and the slab. Atoms count as bonded within 1.22 times the sum of their covalent radii plus 0.1 Å, and hollows of different stacking aren't told apart. Wavenumbers are with the slab held still, so by the reduced mass the stretch of a bond to one of its atoms is too low, by up to about half where that atom is much the lighter.", "search": "The learned potential PET-MAD relaxed 40 starts, which were made by docking it at random sites. It then tried 16 changes to the lowest. Another learned potential relaxed 96 more starts. DFT relaxed 4 of the proposed structures.", "known_errors": ["Against 9 binding energies of H, O and small molecules on Ru, Rh and Ir, derived from measurements, the mean absolute error was 0.33 eV (29% of the mean size) in rev-vdW-DF2, 0.49 (43%) in r²SCAN+rVV10, 0.33 (29%) in optB88-vdW and 0.29 (25%) in RPBE. In rev-vdW-DF2, all of them were too strong. RPBE's error is mostly that of NH₃ and two alkanes, which it binds too weakly or not at all. In rev-vdW-DF2, 7 differences between them of over 0.2 eV (0.61 on average) were 25% off, and 100% had the right sign. So rev-vdW-DF2 missed our pass mark (0.2 eV and 25%, with differences under 50% off and 85% right in sign). Trends between faces are barely tested. No measured case had a halogen, a precursor or a large ligand, or was on Mo or a compound.", "A random 75 early fragments were searched again, about three times as hard and from another seed. In rev-vdW-DF2 that found a state over 0.1 eV lower (3% of a mean formation energy) in 6 of them, by at most 0.8 eV. The larger ones among them had had about 50 to 65 starts on PET-MAD, where later ones have 112."], "formation_energy_eV": {"reaction": "CH4(g) + NH3(g) → CH2NH2* + 1.5 H2(g)", "rev-vdW-DF2": 0.24, "r²SCAN+rVV10": 0.32, "optB88-vdW": 0.24, "RPBE": 1.05, "range": "0.81 eV, 175% of their mean size (0.08 eV without RPBE)", "signs": "agree"}, "in_rev-vdW-DF2": {"bonded": "C to 1 Si; N to 1 Mo", "bonds_to_the_slab_Å": {"C1–Si(s)": [1.94], "N4–Mo(s)": [2.29]}, "own_bonds_Å": {"C1–H2": 1.1, "C1–H3": 1.1, "C1–N4": 1.5, "N4–H5": 1.03, "N4–H6": 1.02}, "bader_charge_e": -0.54, "bader_charges_e": {"C1": -0.31, "H2": 0.03, "H3": 0.02, "N4": -1.03, "H5": 0.37, "H6": 0.37}, "work_function_eV": {"clean": 4.7, "with_it": 4.15}, "d_band_centre_of_the_bonded_atoms_when_clean_eV": -0.28, "largest_move_of_a_slab_atom_Å": 0.14, "poses_and_their_eV_above_it_on_the_structures_mesh": [["C to 1 Si; N to 1 Mo", 0.0], ["C to 1 Si; N to 1 Mo", 0.27]], "structure_Å": "C1 0.00 0.00 1.88; H2 -0.16 -0.92 2.46; H3 0.70 0.65 2.43; N4 -1.31 0.68 1.66; H5 -1.21 1.69 1.77; H6 -2.03 0.37 2.32; Si(s) 0.58 -0.44 0.08; Mo(s) -1.89 0.48 -0.55"}, "run_times": ["a search for a fragment's poses with the learned potential PET-MAD (78 atoms): 125 s on 16 vCPUs (AMD EPYC).", "relaxations with a learned potential, and not DFT (78 atoms): 7 s on one shared H100.", "rev-vdW-DF2 relaxation of a slab, 5 runs (72 to 78 atoms): 31 to 204 s each on 16 vCPUs (AMD EPYC, Intel Xeon).", "rev-vdW-DF2 single point on a slab, with a search for lower electronic states, 3 runs (72 to 78 atoms): 19 to 275 s each on 16 vCPUs (AMD EPYC).", "r²SCAN+rVV10 single point on a slab, with a search for lower electronic states, 2 runs (72 to 78 atoms): 95 to 189 s each on 16 vCPUs (AMD EPYC).", "optB88-vdW single point on a slab, with a search for lower electronic states, 2 runs (72 to 78 atoms): 30 to 43 s each on 16 vCPUs (AMD EPYC).", "RPBE single point on a slab, with a search for lower electronic states, 2 runs (72 to 78 atoms): 39 to 124 s each on 16 vCPUs (AMD EPYC, Intel Xeon).", "rev-vdW-DF2 force constants of an adsorbate by finite differences in the DFT code (78 atoms): 830 s on 16 vCPUs (Intel Xeon)."]}